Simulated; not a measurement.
{"formula": "Ag7Al", "space_group": "Fm-3m", "property": "relaxed structure and formation energy", "method": {"name": "r²SCAN", "program": "dft", "known_error": "On alloys and other crystals with few anions or none in our tests, it missed measured formation enthalpies by 0.05 eV per atom and volumes by 1.5% on average. Its competing phases and elements may have used any of our builds. Put on one zero, their energies agreed within 0.13 meV per atom in nine of ten, but about one magnetic run in fifty ended in another state."}, "notes": ["A learned potential took the relaxation's first steps, and DFT finished it. No distortion of lower symmetry was looked for, except any that an order of spins or orbitals brings, so the crystal may be unstable against one.", "The hull is built from a list of measured and predicted phases of these elements, in the same method. Most of those were relaxed by a learned potential and then loosely by DFT, which in a few left the potential's cell as it was.", "In our tests the cohesive energies of 22 transition metals missed by 0.4 eV per atom on average, and a compound carries its elements' errors in proportion.", "The states at the Fermi level are averaged over about 0.1 eV.", "A label such as Ag1 counts that element's sites, in the structure's order.", "The formation energy is relative to fcc Ag and fcc Al.", "Our list of phases has no other structure of this formula, so none was compared."], "structure": {"cell": {"a": 8.16}, "sites": [["Ag", "4a", 0, 0, 0], ["Ag", "24d", 0, 0.25, 0.25], ["Al", "4b", 0.5, 0.5, 0.5]], "relaxed_in": "r²SCAN", "before_relaxation": {"source": "a calculated one from the Alexandria database", "space_group": "Fm-3m", "cell": {"a": 8.255}, "sites": [["Ag", "4a", 0, 0, 0], ["Ag", "24d", 0, 0.25, 0.25], ["Al", "4b", 0.5, 0.5, 0.5]]}}, "values": {"formation_energy_eV_per_atom": -0.019, "energy_above_hull_meV_per_atom": 20, "cohesive_energy_eV_per_atom": 2.98, "band_gap_eV": 0.0, "states_at_fermi_level_per_eV_per_atom": 0.24, "unenhanced_sommerfeld_coefficient_mJ_per_K2_per_mol_of_atoms": 0.55, "density_g_per_cm3": 9.56, "volume_Å3_per_atom": 16.98, "magnetic_order": "none", "dimensions_of_bonding": 3, "is_polar": false, "nearest_neighbours_Å": {"Ag–Ag": 2.88, "Ag–Al": 2.88}, "neighbours": {"Ag1": "12 Ag at 2.88 Å [cuboctahedron]", "Ag2": "10 Ag at 2.88 Å and 2 Al at 2.88 Å [cuboctahedron]", "Al": "12 Ag at 2.88 Å [cuboctahedron]"}, "lowest_mixture_of_other_formulas": [{"formula": "Ag4Al", "space_group": "P2_13", "share_of_atoms": 0.625, "formation_energy_eV_per_atom": -0.062, "structure_is_by_analogy": true}, {"formula": "Ag", "share_of_atoms": 0.375}], "energy_above_that_mixture_meV_per_atom": 20}, "notes_on_the_results": {"notes": ["The relaxed crystal is itself among the listed phases, one from Alexandria.", "No lower state came from starting with parallel spins."]}, "run_times": {"relaxation_and_ground_state": ["The learned potential PET-MAD, first guess at the structure, which DFT may not use (8 atoms): 12 s on 4 vCPUs (AMD EPYC).", "r²SCAN single point, 5 runs (8 atoms): from 6 s (4×4×4 k-mesh, spin-polarised) to 9 s (9×9×9 k-mesh) on 4 vCPUs (AMD EPYC), summing to 35 s.", "r²SCAN relaxation (8 atoms, 7×7×7 k-mesh, 6 steps): 11 s on 4 vCPUs (AMD EPYC).", "r²SCAN single point with band energies (8 atoms, 7×7×7 k-mesh, bands at 72 k-points): 11 s on 4 vCPUs (AMD EPYC).", "Together these used 4.6 vCPU-minutes."]}}